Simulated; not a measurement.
{"formula": "La8Sb5As", "space_group": "I-4", "property": "relaxed structure and formation energy", "method": {"name": "r²SCAN+rVV10", "program": "dft"}, "notes": ["A learned potential took the relaxation's first steps, and DFT finished it. No distortion of lower symmetry was looked for, except any that an order of spins or orbitals brings, so the crystal may be unstable against one.", "The values with spin–orbit coupling rest on a further run, with no atom moved. All the others leave it out.", "The hull is built from a list of measured and predicted phases of these elements, in the same method. Most of those were relaxed by a learned potential and then loosely by DFT, which in a few left the potential's cell as it was.", "The states at the Fermi level are averaged over about 0.1 eV.", "A label such as La1 counts that element's sites, in the structure's order.", "The formation energy is relative to double hcp La, rhombohedral Sb and grey As.", "Our list of phases has no other structure of this formula, so none was compared."], "values": {"formation_energy_eV_per_atom": -1.365, "energy_above_hull_meV_per_atom": 18, "cohesive_energy_eV_per_atom": 5.0, "band_gap_eV": 0.0, "states_at_fermi_level_per_eV_per_atom": 1.11, "unenhanced_sommerfeld_coefficient_mJ_per_K2_per_mol_of_atoms": 2.61, "density_g_per_cm3": 6.75, "volume_Å3_per_atom": 31.56, "magnetic_order": "none", "formation_energy_with_spin_orbit_eV_per_atom": -1.367, "band_gap_with_spin_orbit_eV": 0.0, "states_at_fermi_level_with_spin_orbit_per_eV_per_atom": 1.11, "dimensions_of_bonding": 3, "is_polar": false, "nearest_neighbours_Å": {"La–As": 3.06, "La–Sb": 3.2}, "neighbours": {"La1": "5 Sb at 3.20 to 3.49 Å, 1 As at 3.44 Å and 3 La (1 at 3.62, 1 at 3.66 and 1 at 3.72 Å)", "La2": "1 As at 3.06 Å, 5 Sb at 3.20 to 3.51 Å and 3 La (1 at 3.62, 1 at 3.72 and 1 at 3.93 Å)", "Sb1": "8 La (4 at 3.20 and 4 at 3.50 Å)", "Sb2": "8 La at 3.20 to 3.51 Å", "As": "8 La (4 at 3.06 and 4 at 3.44 Å)"}, "lowest_mixture_of_other_formulas": [{"formula": "La4Sb3", "space_group": "I-43d", "share_of_atoms": 0.75, "formation_energy_eV_per_atom": -1.338, "structure_is_from": "the Materials Project"}, {"formula": "LaAs", "space_group": "Fm-3m", "share_of_atoms": 0.143, "formation_energy_eV_per_atom": -1.834, "structure_is_from": "the Materials Project"}, {"formula": "La2Sb", "space_group": "I4/mmm", "share_of_atoms": 0.107, "formation_energy_eV_per_atom": -1.091, "structure_is_from": "the Materials Project"}], "energy_above_that_mixture_meV_per_atom": 18}, "structure": {"cell": {"a": 9.57, "c": 9.648}, "sites": [["La", "8g", 0.0702, 0.3224, 0.9484], ["La", "8g", 0.0713, 0.1925, 0.3005], ["Sb", "2a", 0, 0, 0], ["Sb", "8g", 0.1203, 0.2472, 0.626], ["As", "2c", 0, 0.5, 0.25]], "relaxed_in": "r²SCAN+rVV10", "before_relaxation": {"source": "a calculated one from the Alexandria database", "space_group": "I-4", "cell": {"a": 9.599, "c": 9.679}, "sites": [["La", "8g", 0.0701, 0.3228, 0.9483], ["La", "8g", 0.0714, 0.1924, 0.3006], ["Sb", "2a", 0, 0, 0], ["Sb", "8g", 0.1205, 0.247, 0.6261], ["As", "2c", 0, 0.5, 0.25]]}}, "notes_on_the_results": {"notes": ["The relaxed crystal is itself among the listed phases, one from Alexandria.", "No lower state came from starting with parallel or opposed spins. The first, coarse run had moments, which died in the relaxation."], "on_the_method": {"known_error": "On compounds with a large volume per atom in our tests, it missed measured formation enthalpies by 0.06 eV per atom and volumes by 1.7% on average. Its competing phases and elements may have used any of our builds. Put on one zero, their energies agreed within 0.13 meV per atom in nine of ten, but about one magnetic run in fifty ended in another state."}}, "run_times": {"relaxation_and_ground_state": ["The learned potential PET-MAD, first guess at the structure, which DFT may not use (14 atoms): 15 s on 4 vCPUs (AMD EPYC).", "r²SCAN+rVV10 single point, 2 runs (14 atoms): 24 s (96 k-points, light settings) and 41 s (3×3×3 k-mesh, spin-polarised) on 4 vCPUs (AMD EPYC).", "r²SCAN+rVV10 single point, 16 runs (14 atoms): from 19 s to 73 s (both of those: 96 k-points, spin-polarised, light settings) on 16 vCPUs (AMD EPYC), summing to 9.1 min.", "r²SCAN+rVV10 relaxation, 2 runs (14 atoms, 96 k-points, spin-polarised, 5 steps): 58 to 63 s each on 16 vCPUs (AMD EPYC).", "r²SCAN+rVV10 single point with band energies (14 atoms, 96 k-points, bands at 89 k-points): 40 s on 16 vCPUs (AMD EPYC).", "r²SCAN+rVV10 single point with density of states (14 atoms, 45 k-points, 360-point k-mesh for the density of states): 19 s on 16 vCPUs (AMD EPYC).", "r²SCAN+rVV10+SOC single point with density of states (14 atoms, 45 k-points, 360-point k-mesh for the density of states): 85 s on 16 vCPUs (AMD EPYC).", "Together these used 3.7 vCPU-hours."]}}